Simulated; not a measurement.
{"formula": "C12H11N2O8V", "space_group": "P2_1/m", "property": "orbital make-up of the electronic states", "method": {"name": "r²SCAN+rVV10, with Löwdin's projections of the states", "program": "our DFT code", "known_error": "In our tests on 61 crystals, our DFT code and VASP agreed within 0.05 eV on a centre and 1 point on a share nine times in ten, but another choice of orbitals often changes a share by 10 to 60% of itself, and typically moves a centre by 0.1 eV, or by 0.3 for an early metal's d and 0.7 for a metal's p."}, "notes": ["Our DFT code projects the states on free atoms' orbitals, made orthogonal by Löwdin's method, and our own script averages over energy, so counts and shares are approximate.", "A shell's centre is the mean energy of the middle 80% of its filled states, over all its element's atoms, and its marks are the means around their 10% and 90% points. Its count includes its share of the bonds, so a formally empty shell has one too.", "Energies are from the valence-band top, and states are counted down to −12 eV. A shell may have gaps between its marks, so its centre is a mean and needn't be a level. Weight in a distant band can pull a mark far out, and the centre too.", "The shares of the highest filled and the lowest empty state are means over any states that are degenerate with them. Those within 0.3 eV can differ, since a flatter band nearby can outweigh that state.", "The rest of the states lies in shells that aren't named, such as most elements' outer s, or in no orbital, as between the atoms. Most metals' empty p shells aren't projected on, so their neighbours' counts and shares take in part of that weight.", "The remaining notes are on the crystal's structure and ground state.", "In a crystal of molecules, the gap in r²SCAN+rVV10 was typically 35 to 45% narrower than by G₀W₀ in our tests."], "caution": "Some of these results are doubtful; see the notes after them.", "values": {"filled_shells": {"N 2p": {"electrons_per_atom": 3.5, "centre_eV": -5.64, "lower_mark_eV": -10.5, "upper_mark_eV": -1.9}, "H 1s": {"electrons_per_atom": 0.6, "centre_eV": -6.25, "lower_mark_eV": -10.3, "upper_mark_eV": -3.4}, "V 3d": {"electrons_per_atom": 3.0, "centre_eV": -3.22, "lower_mark_eV": -5.7, "upper_mark_eV": -2.2}, "C 2p": {"electrons_per_atom": 2.6, "centre_eV": -5.33, "lower_mark_eV": -10.4, "upper_mark_eV": -1.4}, "O 2p": {"electrons_per_atom": 4.7, "centre_eV": -3.35, "lower_mark_eV": -7.5, "upper_mark_eV": -1.1}}, "shares_within_0.3_eV_of_the_valence_band_top_percent": {"C 2p": 71, "O 2p": 23, "N 2p": 4, "the rest": 1}, "shares_within_0.3_eV_of_the_conduction_band_bottom_percent": {"C 2p": 56, "N 2p": 19, "O 2p": 18, "V 3d": 3, "the rest": 4}, "shares_of_the_highest_filled_state_percent": {"C 2p": 72, "O 2p": 24, "N 2p": 3, "the rest": 1}, "shares_of_the_lowest_empty_state_percent": {"C 2p": 63, "O 2p": 19, "N 2p": 13, "V 3d": 1, "the rest": 4}}, "structure": {"cell": {"a": 7.766, "b": 6.222, "c": 13.812, "beta": 94.77}, "sites": [["N", "2e", 0.128, 0.25, 0.1122], ["N", "2e", 0.6703, 0.25, 0.6204], ["H", "2e", 0.0227, 0.25, 0.4452], ["H", "2e", 0.1003, 0.25, 0.6256], ["H", "2e", 0.197, 0.25, 0.8773], ["H", "2e", 0.4333, 0.25, 0.4275], ["H", "2e", 0.5041, 0.25, 0.9512], ["H", "2e", 0.5586, 0.25, 0.1326], ["H", "2e", 0.571, 0.25, 0.6687], ["H", "2e", 0.7153, 0.25, 0.3817], ["H", "2e", 0.859, 0.25, 0.7355], ["H", "4f", 0.356, 0.1268, 0.7474], ["V", "2e", 0.9224, 0.25, 0.2008], ["C", "2e", 0.0948, 0.25, 0.0164], ["C", "2e", 0.2274, 0.25, 0.9551], ["C", "2e", 0.2884, 0.25, 0.1533], ["C", "2e", 0.2888, 0.25, 0.2611], ["C", "2e", 0.397, 0.25, 0.997], ["C", "2e", 0.4288, 0.25, 0.0978], ["C", "2e", 0.6238, 0.25, 0.5243], ["C", "2e", 0.7518, 0.25, 0.459], ["C", "2e", 0.8373, 0.25, 0.6569], ["C", "2e", 0.9037, 0.25, 0.9895], ["C", "2e", 0.9227, 0.25, 0.4955], ["C", "2e", 0.9674, 0.25, 0.5957], ["O", "2e", 0.136, 0.25, 0.2911], ["O", "2e", 0.4249, 0.25, 0.3139], ["O", "2e", 0.4346, 0.25, 0.7493], ["O", "2e", 0.4561, 0.25, 0.5006], ["O", "2e", 0.8169, 0.25, 0.0666], ["O", "2e", 0.8397, 0.25, 0.9059], ["O", "4f", 0.1695, 0.5364, 0.7605]], "relaxed_in": "r²SCAN+rVV10", "starting_structure": "a measured one from the Crystallography Open Database"}, "ground_state": {"method": "r²SCAN+rVV10", "program": "our DFT code", "energy_above_hull_meV_per_atom": 186, "magnetic_order": "none"}, "notes_on_the_results": {"notes": ["What a shell has below the lowest energy that is counted, as in the 2s bands of N, O and F, is left out, so its count can be short. That limit may run through a band here, so the marks and centres of N 2p, H 1s and C 2p may depend on it."]}, "run_times": {"this_property": ["Our DFT code, r²SCAN+rVV10 single point with density of states (68 atoms, 48 k-points, 252-point k-mesh for the density of states): 93 s on 16 vCPUs (AMD EPYC)."]}}